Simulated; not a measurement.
{"formula": "Sc3Co4Si4", "space_group": "Immm", "property": "magnetic moments under pressure", "method": {"name": "r²SCAN, from cells of slightly less and more volume with the shape and atoms relaxed, at 0 K", "program": "dft", "known_error": "In our tests of r²SCAN on three strongly magnetic metals, the net moment's fall with pressure was within 12% of the measured one in two of them, but three times too small in YFe₂, and in 29 crystals whose d ln m/d ln V was 1 or more, another meta-GGA found no magnetic order in half, and typically differed by a factor of two in the rest."}, "notes": ["The remaining notes are on the crystal's structure and ground state.", "r²SCAN puts the magnetic metals Cr, Fe and Co too low in energy beside many of their compounds, so one that has been made can seem unstable, most of all where that element is among its competing phases.", "r²SCAN can give a metal moments that are too large, or that the real one lacks, and can choose the wrong order."], "values": {"log_moment_slope_with_log_volume": 3.49, "hydrostatic_bulk_modulus_GPa": 127}, "structure": {"cell": {"a": 3.87, "b": 6.403, "c": 12.581}, "sites": [["Sc", "2a", 0, 0, 0], ["Sc", "4j", 0.5, 0, 0.3744], ["Co", "8l", 0, 0.3132, 0.3244], ["Si", "4h", 0, 0.189, 0.5], ["Si", "4i", 0, 0, 0.223]], "relaxed_in": "r²SCAN", "starting_structure": "a calculated one from the Alexandria database"}, "ground_state": {"method": "r²SCAN", "program": "dft", "energy_above_hull_meV_per_atom": 62, "magnetic_order": "antiferromagnetic"}, "notes_on_the_results": {"notes": ["With 2% less and more volume (steps of 0.02 in ln V), and the shape and atoms relaxed, in the same magnetic order, the pressure changes by +2.59 and −2.49 GPa, which is a bulk modulus of 127 GPa. Each 1% of volume changes a by 0.40%, b by 0.26% and c by 0.34%.", "The integral of the spin density's size, which is 0.49 μB per atom, changes by −7.68% when squeezed and by +6.27% when stretched, so d ln m/d ln V is 3.49."]}, "run_times": {"this_property": ["r²SCAN relaxation in a fixed cell, 9 runs (22 atoms, 288 k-points, spin-polarised): from 75 s to 3.8 min (both of those: 4 steps) on 16 vCPUs, summing to 20 min."]}}